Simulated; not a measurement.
{"formula": "CuCoRhF6", "space_group": "Pc", "property": "band gap", "method": {"name": "HSE06, without phonons or spin–orbit coupling", "program": "dft", "known_error": "In our tests on 44 magnetic insulators of 3d metals, HSE06 missed the measured gap, mostly an edge of absorption, by 0.7 eV on average, and was usually too wide."}, "notes": ["HSE06 can hold up moments and open a false gap in a compound that is really a metal, as many with one d electron or a mixed valence are.", "An atomic sphere holds only a third to three quarters of a 4d or 5d ion's spin.", "Coordinates of k are in the reciprocal axes of the conventional cell.", "The remaining notes are on the crystal's structure and ground state.", "r²SCAN+U can choose the wrong magnetic order, or give one to a crystal that really has none."], "caution": "The crystal's structure or ground state is in some doubt; see the notes after the results.", "structure": {"cell": {"a": 4.699, "b": 9.38, "c": 10.721, "beta": 113.47}, "sites": [["Cu", "2a", 0, 0.1264, 0], ["Cu", "2a", 0.0155, 0.3652, 0.5064], ["Co", "2a", 0.3258, 0.126, 0.3307], ["Co", "2a", 0.3427, 0.3747, 0.8404], ["Rh", "2a", 0.6671, 0.1214, 0.6666], ["Rh", "2a", 0.6777, 0.3812, 0.1707], ["F", "2a", 0.0231, 0.2837, 0.3288], ["F", "2a", 0.0513, 0.2321, 0.8527], ["F", "2a", 0.2682, 0.0259, 0.486], ["F", "2a", 0.3331, 0.4803, 0.0132], ["F", "2a", 0.3727, 0.2732, 0.6789], ["F", "2a", 0.3783, 0.2322, 0.1743], ["F", "2a", 0.6239, 0.0226, 0.8281], ["F", "2a", 0.6386, 0.478, 0.3302], ["F", "2a", 0.6833, 0.2212, 0.4976], ["F", "2a", 0.7125, 0.2827, 0.0095], ["F", "2a", 0.971, 0.0352, 0.1626], ["F", "2a", 0.9832, 0.469, 0.6724]], "relaxed_in": "r²SCAN+U (U = 2.3 eV on Co)", "starting_structure": "a calculated one from the Alexandria database"}, "values": {"band_gap_eV": 0.12, "gap_type": "direct", "valence_top_at": "zone-boundary point k = (0.5, 0, 0)", "conduction_bottom_at": "zone-boundary point k = (0.5, 0, 0)", "least_direct_gap_eV": 0.12, "sizes_of_the_largest_moments_within_atomic_spheres_μB": {"Co": 2.63, "Cu": 0.79, "Rh": 0.7}}, "ground_state": {"method": "r²SCAN+U", "program": "dft", "energy_above_hull_meV_per_atom": 92, "band_gap_eV": 0.0, "magnetic_order": "ferrimagnetic", "kind_of_order_is_decided_in_this_method": false}, "notes_on_the_results": {"notes": ["Both edges belong to the spin of the negative moments.", "The remaining notes are on the crystal's structure and ground state.", "The crystal's relaxation began in space group P4_2nm with 18 atoms in the primitive cell, and didn't keep that symmetry.", "The magnetic order is undecided, since the lowest states are too close to rank with confidence.", "Against the structure on which the magnetic orders were first compared, the lowest one's relaxation strains the crystal by up to 2.6% and shifts atoms by up to 0.22 Å.", "The crystal comes out as a metal with its U, which suits insulators: a U favours moments, and an order of charges or orbitals that would open a gap can be missed.", "The ground state leaves out spin–orbit coupling, which is strong on Rh, and can change or remove the moments, and with them the order and any gap."]}, "run_times": {"this_property": ["HSE06 single point with band energies, 3 runs (36 atoms, 32 k-points, spin-polarised): from 4.3 min (bands at 5 k-points) to 4.9 min (bands at 10 k-points) on 32 vCPUs (AMD EPYC), summing to 14 min.", "PBEsol+U single point, 2 runs (36 atoms, 6 k-points, spin-polarised): 23 to 34 s each on 4 vCPUs (AMD EPYC).", "PBEsol+U search for the lowest filling of the orbitals (36 atoms, 6 k-points, spin-polarised, light settings): 10 min on 4 vCPUs (AMD EPYC).", "Together these used 8.3 vCPU-hours."]}}